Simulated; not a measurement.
{"formula": "CuGaCr4Se8", "space_group": "F-43m", "property": "phonon spectrum", "method": {"name": "harmonic phonons by finite displacements in r²SCAN", "program": "The DFT code for the forces and phonopy 4.13 for the interpolation, with our own scripts for the force constants and sums", "known_error": "In our tests on crystals that r²SCAN makes magnetic metals, the highest optical frequency at Γ, without any longitudinal shift, was typically 4% from the measured one and at worst 19% (12 crystals), but it gave a stable ferromagnet (hcp Co) a large imaginary mode in two programs."}, "notes": ["The force constants are from frozen waves at 3 distinct wavevectors, on a superlattice that is at least 14 Å across.", "The electrons are smeared by 0.15 eV, which weakens any anomaly that comes from the Fermi surface.", "The sums over the modes are given whether or not the crystal survives to each temperature, and leave out anharmonicity, thermal expansion, the electrons' part and the spins' part.", "The k-points can move a metal's low modes far: in our tests a denser mesh raised one by half in one metal, and made a large imaginary one real in another.", "An instability that the Fermi surface causes between the calculated wavevectors could be missed, as could a weak one to a uniform strain.", "The Debye temperature is that of a Debye spectrum with the same mean frequency, and can lie far from the usual one, which rests on the sound waves.", "The dispersion's lines are in the reciprocal axes of the conventional cell, and run from Γ up to the wave that doubles the primitive cell. A point with * is interpolated, which is least sure for the lowest branches, and can make a real mode imaginary.", "The remaining notes are on the crystal's structure and ground state.", "r²SCAN can give a metal moments that are too large, or that the real one lacks, and can choose the wrong order."], "caution": "Some of these results are doubtful; see the notes after them.", "structure": {"cell": {"a": 10.495}, "sites": [["Cu", "4a", 0, 0, 0], ["Ga", "4c", 0.25, 0.25, 0.25], ["Cr", "16e", 0.629, 0.629, 0.629], ["Se", "16e", 0.3839, 0.3839, 0.3839], ["Se", "16e", 0.8672, 0.8672, 0.8672]], "relaxed_in": "r²SCAN", "starting_structure": "a calculated one from the Materials Project"}, "values": {"has_imaginary_modes": false, "highest_frequency_cm-1": 299, "optical_frequencies_at_gamma_cm-1": [99, 99, 99, 99, 99, 99, 107, 107, 107, 143, 143, 143, 148, 148, 152, 152, 171, 171, 171, 192, 192, 192, 207, 226, 231, 231, 231, 237, 237, 242, 242, 242, 268, 268, 268, 290, 290, 290, 299], "frequencies_at_zone_boundary_cm-1": {"L": [56, 56, 75, 75, 91, 97, 97, 106, 119, 124, 127, 128, 128, 139, 139, 152, 152, 152, 158, 158, 170, 170, 183, 189, 189, 202, 216, 229, 229, 237, 239, 239, 244, 250, 250, 262, 262, 274, 274, 279, 291, 296], "X": [70, 70, 80, 80, 104, 104, 105, 105, 118, 121, 121, 129, 130, 132, 144, 144, 149, 153, 153, 153, 172, 172, 186, 188, 188, 196, 217, 229, 229, 237, 238, 246, 246, 247, 257, 265, 266, 266, 275, 275, 280, 288]}, "dispersion_cm-1": {"(ζ, 0, 0)": {"ζ = 0": [0, 0, 0, 99, 99, 99, 99, 99, 99, 107, 107, 107, 143, 143, 143, 148, 148, 152, 152, 171, 171, 171, 192, 192, 192, 207, 226, 231, 231, 231, 237, 237, 242, 242, 242, 268, 268, 268, 290, 290, 290, 299], "ζ = 1/2*": [43, 43, 70, 92, 92, 100, 100, 100, 107, 108, 114, 114, 137, 149, 149, 150, 150, 152, 152, 166, 169, 169, 187, 190, 190, 203, 218, 230, 230, 236, 240, 241, 242, 244, 244, 268, 268, 273, 283, 283, 285, 293], "ζ = 1": [70, 70, 80, 80, 104, 104, 105, 105, 118, 121, 121, 129, 130, 132, 144, 144, 149, 153, 153, 153, 172, 172, 186, 188, 188, 196, 217, 229, 229, 237, 238, 246, 246, 247, 257, 265, 266, 266, 275, 275, 280, 288]}, "(ζ, ζ, 0)": {"ζ = 0": [0, 0, 0, 99, 99, 99, 99, 99, 99, 107, 107, 107, 143, 143, 143, 148, 148, 152, 152, 171, 171, 171, 192, 192, 192, 207, 226, 231, 231, 231, 237, 237, 242, 242, 242, 268, 268, 268, 290, 290, 290, 299], "ζ = 1/2*": [52, 62, 79, 90, 93, 96, 101, 105, 107, 107, 113, 131, 139, 144, 148, 149, 151, 154, 157, 157, 161, 171, 186, 188, 189, 201, 216, 229, 231, 237, 238, 240, 243, 248, 250, 261, 268, 273, 277, 281, 288, 291], "ζ = 1": [70, 70, 80, 80, 104, 104, 105, 105, 118, 121, 121, 129, 130, 132, 144, 144, 149, 153, 153, 153, 172, 172, 186, 188, 188, 196, 217, 229, 229, 237, 238, 246, 246, 247, 257, 265, 266, 266, 275, 275, 280, 288]}, "(ζ, ζ, ζ)": {"ζ = 0": [0, 0, 0, 99, 99, 99, 99, 99, 99, 107, 107, 107, 143, 143, 143, 148, 148, 152, 152, 171, 171, 171, 192, 192, 192, 207, 226, 231, 231, 231, 237, 237, 242, 242, 242, 268, 268, 268, 290, 290, 290, 299], "ζ = 1/4*": [33, 33, 68, 90, 90, 95, 99, 99, 104, 114, 115, 115, 143, 143, 148, 151, 151, 154, 154, 160, 171, 171, 187, 190, 190, 204, 219, 230, 230, 237, 237, 239, 240, 245, 245, 266, 266, 277, 282, 282, 289, 297], "ζ = 1/2": [56, 56, 75, 75, 91, 97, 97, 106, 119, 124, 127, 128, 128, 139, 139, 152, 152, 152, 158, 158, 170, 170, 183, 189, 189, 202, 216, 229, 229, 237, 239, 239, 244, 250, 250, 262, 262, 274, 274, 279, 291, 296]}}, "density_of_states": {"bin_width_cm-1": 20, "percent_of_modes": [0, 1, 2, 4, 9, 10, 7, 15, 5, 8, 4, 10, 9, 11, 6]}, "mean_frequency_cm-1": 179, "mean_frequency_by_element_cm-1": {"Cu": 125, "Ga": 169, "Cr": 226, "Se": 163}, "debye_temperature_of_the_mean_frequency_K": 343, "widest_gap_cm-1": 10, "branch_groups": [{"branches": 22, "range_cm-1": [0, 173], "kinetic_energy_percent": {"Se": 70, "Cr": 12, "Cu": 11}}, {"branches": 4, "range_cm-1": [183, 207], "kinetic_energy_percent": {"Se": 79, "Cu": 11}}, {"branches": 16, "range_cm-1": [215, 299], "kinetic_energy_percent": {"Cr": 57, "Se": 34}}], "zero_point_energy_meV_per_atom": 33.2, "vibrational_free_energy_meV_per_atom": {"50 K": 33, "100 K": 30, "200 K": 12, "298 K": -16, "600 K": -144, "1000 K": -374}, "vibrational_entropy_J_per_K_mol_atoms": {"50 K": 2.7, "100 K": 9.9, "200 K": 22.8, "298 K": 31.7, "600 K": 48.5, "1000 K": 61.1}, "isochoric_heat_capacity_J_per_K_mol_atoms": {"50 K": 6.1, "100 K": 14.9, "200 K": 21.5, "298 K": 23.3, "600 K": 24.5, "1000 K": 24.8}, "isochoric_specific_heat_at_298_K_J_per_g_K": 0.335, "mean_on_site_force_constant_N_per_m": {"Cu": 65, "Ga": 134, "Cr": 171, "Se": 139}, "rms_displacement_along_one_axis_at_298_K_Å": {"Cu": 0.104, "Ga": 0.085, "Cr": 0.08, "Se": 0.082}, "rms_displacement_along_one_axis_at_0_K_Å": {"Cu": 0.049, "Ga": 0.042, "Cr": 0.042, "Se": 0.04}}, "ground_state": {"method": "r²SCAN", "program": "dft", "energy_above_hull_meV_per_atom": 0, "magnetic_order": "ferromagnetic", "kind_of_order_is_decided_in_this_method": false}, "notes_on_the_results": {"notes": ["The zone's boundary is listed only where a wave doubles the cell. The softest mode there has 68% of its kinetic energy on Se and 23% on Cr, and moves the atoms mostly across the wavevector.", "It's calculated as a metal, without LO–TO splitting, so if the real crystal has a gap, the top of each band of modes may be too low.", "The forces are those of its calculated ferromagnetic order at 0 K.", "The remaining notes are on the crystal's structure and ground state.", "The magnetic order is undecided, since the lowest states are too close to rank with confidence.", "The gap depends on the order: in r²SCAN and on the same k-points, another state, with opposed spins and no net moment, has a gap of 0.59 eV.", "The ground state's bands, in r²SCAN, touch or overlap only slightly, and that functional can close a real gap."]}, "run_times": {"this_property": ["r²SCAN single point (14 atoms, 128 k-points, spin-polarised): 89 s on 4 vCPUs (Intel Xeon).", "r²SCAN single point, 24 runs (spin-polarised): from 45 s (14 atoms, 128 k-points) to 3.3 min (28 atoms, 64 k-points) on 16 vCPUs, summing to 38 min.", "phonopy, phonon spectrum and thermal properties from given force constants (14 atoms): 2 s on 4 vCPUs (AMD EPYC).", "phonopy, phonon density of states from given force constants (14 atoms): 2 s on 4 vCPUs (AMD EPYC).", "phonopy, phonon dispersion from given force constants (14 atoms): 1 s on 4 vCPUs (AMD EPYC).", "Together these used 10 vCPU-hours."]}}